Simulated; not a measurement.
{"formula": "CaP3O9", "space_group": "C222_1", "property": "electric field gradients and quadrupole couplings", "method": {"name": "r²SCAN", "program": "dft", "known_error": "In our tests on 74 crystals, none a known magnet or with a U, 83 quadrupole couplings lay typically 10% from the measured ones, but small ones can be far off, and in four salts with nearly degenerate d orbitals Fe's Mössbauer splittings were mostly 1.6 to 3 times too large."}, "notes": ["The gradients are for atoms at rest. Vzz is the tensor's principal value of largest size. A coupling is the size of eQVzz/h, for the isotope's tabulated quadrupole moment Q (Stone, IAEA, INDC(NDS)-0833, 2021). A site's number counts its element's sites in the structure's order.", "The gradients are those of the magnetic state, whose order, uneven filling of the orbitals or slight distortion can give a site a gradient or an asymmetry that the structure's symmetry forbids. Where it makes a site's atoms differ, the largest is given. An NQR line leaves out the hyperfine field of that order, which would split it.", "The remaining notes are on the crystal's structure and ground state.", "By the formula's charges, its anions' p bands have holes, which r²SCAN tends to spread too far. A real crystal would probably trap those, on single anions or between two, and so have a wider gap.", "r²SCAN can choose the wrong magnetic order, or give one to a crystal that really has none."], "caution": "Some of these results are doubtful; see the notes after them.", "values": {"sites": {"Ca": {"Vzz_1e21_V_per_m2": 0.36, "asymmetry": 0.89, "isotope": "43Ca", "quadrupole_coupling_size_MHz": 0.356, "highest_NQR_line_MHz": 0.07}, "P1": {"Vzz_1e21_V_per_m2": -7.96, "asymmetry": 0.69}, "P2": {"Vzz_1e21_V_per_m2": -6.59, "asymmetry": 0.74}, "O1": {"Vzz_1e21_V_per_m2": 13.6, "asymmetry": 0.34, "Vzz_axis": "along c", "isotope": "17O", "quadrupole_coupling_size_MHz": 8.4, "highest_NQR_line_MHz": 2.46}, "O2": {"Vzz_1e21_V_per_m2": 6.9, "asymmetry": 0.86, "Vzz_axis": "at 13° to its shortest bond (to P)", "isotope": "17O", "quadrupole_coupling_size_MHz": 4.27, "highest_NQR_line_MHz": 1.15}, "O3": {"Vzz_1e21_V_per_m2": 13.4, "asymmetry": 0.25, "Vzz_axis": "at 22° to its shortest bond (to P)", "isotope": "17O", "quadrupole_coupling_size_MHz": 8.32, "highest_NQR_line_MHz": 2.47}, "O4": {"Vzz_1e21_V_per_m2": -9.98, "asymmetry": 0.33, "Vzz_axis": "at 87° to its shortest bond (to P)", "isotope": "17O", "quadrupole_coupling_size_MHz": 6.18, "highest_NQR_line_MHz": 1.82}, "O5": {"Vzz_1e21_V_per_m2": 8.34, "asymmetry": 0.18, "Vzz_axis": "towards a neighbouring P", "isotope": "17O", "quadrupole_coupling_size_MHz": 5.16, "highest_NQR_line_MHz": 1.54}}}, "structure": {"cell": {"a": 8.605, "b": 11.116, "c": 7.277}, "sites": [["Ca", "4a", 0.1097, 0, 0], ["P", "4a", 0.7557, 0, 0], ["P", "8c", 0.0089, 0.3319, 0.4539], ["O", "4b", 0, 0.3821, 0.25], ["O", "8c", 0.0069, 0.1998, 0.0354], ["O", "8c", 0.1382, 0.3919, 0.9548], ["O", "8c", 0.1538, 0.3849, 0.5375], ["O", "8c", 0.1544, 0.0215, 0.6712]], "relaxed_in": "r²SCAN", "starting_structure": "a calculated one from the Alexandria database"}, "ground_state": {"method": "r²SCAN", "program": "dft", "energy_above_hull_meV_per_atom": 89, "magnetic_order": "ferromagnetic", "kind_of_order_is_decided_in_this_method": false}, "notes_on_the_results": {"notes": ["By Löwdin's projections, O1's p orbital along the axis of Vzz holds 1.49 electrons, and the two across it 1.81 each on average; O3's p orbital along the axis of Vzz holds 1.48 electrons, and the two across it 1.80 each on average; O4's p orbital along the axis of Vzz holds 1.80 electrons, and the two across it 1.55 each on average. These counts move charge from anions to cations, so they compare only between sites with like neighbours, and to about 0.03 electron. In our tests such counts followed large changes of a gradient, but not always those of about 10%.", "Where the asymmetry is near 1, Vzz's sign and axis say little.", "The remaining notes are on the crystal's structure and ground state.", "The magnetic order is undecided, since the lowest states are too close to rank with confidence."]}, "run_times": {"this_property": ["r²SCAN single point with electric field gradients (26 atoms, 128 k-points, spin-polarised): 43 s on 16 vCPUs (AMD EPYC).", "r²SCAN single point (26 atoms, 128 k-points, spin-polarised): 49 s on 16 vCPUs (AMD EPYC).", "Together these used 25 vCPU-minutes."]}}